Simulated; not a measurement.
{"formula": "CuMn2O6", "space_group": "P-31m", "property": "band gap", "method": {"name": "HSE06, without phonons or spin–orbit coupling", "program": "The DFT code, with its own PAW data", "known_error": "In our tests on 44 magnetic insulators of 3d metals, HSE06 missed the measured gap, mostly an edge of absorption, by 0.7 eV on average, and was usually too wide."}, "notes": ["HSE06 can hold up moments and open a false gap in a compound that is really a metal, as many with one d electron or a mixed valence are.", "The remaining notes are on the crystal's structure and ground state.", "r²SCAN binds monovalent Cu in oxides too weakly against divalent Cu and the metal, by about 0.1 eV for each Cu atom in our test against measurement. So it makes Cu₂O unstable against CuO and Cu, though the real one is stable.", "r²SCAN+U can choose the wrong magnetic order, or give one to a crystal that really has none."], "caution": "The crystal's structure or ground state is in some doubt; see the notes after the results.", "structure": {"cell": {"a": 4.825, "c": 4.176}, "sites": [["Cu", "1a", 0, 0, 0], ["Mn", "2d", "1/3", "2/3", 0.5], ["O", "6k", 0.3518, 0, 0.2552]], "relaxed_in": "r²SCAN+U (U = 1.7 eV on Mn)", "starting_structure": "a calculated one, made by putting other elements into a structure from the Materials Project or the Crystallography Open Database and relaxing it with the learned potential PET-OMat"}, "values": {"band_gap_eV": 0.44, "gap_type": null, "least_direct_gap_eV": null, "sizes_of_the_largest_moments_within_atomic_spheres_μB": {"Mn": 2.67, "Cu": 1.09, "O": 0.51}}, "ground_state": {"method": "r²SCAN+U", "program": "dft", "energy_above_hull_meV_per_atom": 123, "band_gap_eV": 0.0, "magnetic_order": "ferrimagnetic"}, "notes_on_the_results": {"notes": ["By itself the majority spin has a gap of 0.44 eV, and the minority spin one of 3.79.", "The band edges were sought over the whole zone, but the least direct gap wasn't.", "HSE06's state is the lowest that the DFT code found in a search among other orbitals, spin states and valences, in the ground state's cell and magnetic order.", "It lies 10 meV per atom below the state that HSE06 reaches without a search, which has no gap.", "Atoms of O whose moments are alike in size in r²SCAN+U, at about 0.29 μB, have from 0.17 to 0.51 μB in it.", "Its electrons have less symmetry than the structure, which wasn't relaxed in that state.", "A distortion would probably widen the gap.", "The search can miss a lower state, and doesn't try orders of the charges or orbitals that need a larger cell.", "The gap is from a k-mesh of 252 points, and changes by under 1% on one of 640.", "The remaining notes are on the crystal's structure and ground state.", "The crystal comes out as a metal with its U, which suits insulators: a U favours moments, and an order of charges or orbitals that would open a gap can be missed."]}, "run_times": {"this_property": ["HSE06 single point (9 atoms, 252 k-points, spin-polarised): 29 s on 16 vCPUs (Intel Xeon).", "HSE06 search for a lower state of the electrons (9 atoms, 252 k-points, spin-polarised): 3.2 min on 16 vCPUs (Intel Xeon).", "HSE06 single point with a search for the band edges (9 atoms, 252 k-points, spin-polarised): 37 s on 16 vCPUs (Intel Xeon).", "HSE06 single point with a search for the band edges, on a denser k-mesh (9 atoms, 640 k-points, spin-polarised): 58 s on 16 vCPUs (Intel Xeon).", "Together these used 85 vCPU-minutes."]}}